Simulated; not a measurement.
{"formula": "C9H6Cl2N2S", "space_group": "P2_1/c", "property": "Bader charges", "method": {"name": "r²SCAN+rVV10, with Bader's analysis of the density", "program": "our DFT code", "known_error": "In our tests on over 100 crystals, our DFT code's and VASP's mean charges of an element differed by 0.01 e in the median, and by about 0.3 e at most, in perchlorates, where our DFT code's match a calculation with all the electrons."}, "notes": ["Sites are numbered by element in the order of the structure's list, and are given only where an element's atoms differ by 0.05 e or more.", "A Bader charge is not an oxidation state: in a salt it's usually smaller, and in an alloy it also counts how the atoms share the space.", "Our own script averages the atoms' charges, and gives any maximum of the density on a bond between two like atoms of a non-metal or metalloid to those atoms.", "The remaining notes are on the crystal's structure and ground state.", "In a crystal of molecules, the gap in r²SCAN+rVV10 was typically 35 to 45% narrower than by G₀W₀ in our tests."], "structure": {"cell": {"a": 12.903, "b": 9.922, "c": 7.487, "beta": 91.96}, "sites": [["C", "4e", 0.0207, 0.1981, 0.1015], ["C", "4e", 0.0593, 0.6201, 0.3467], ["C", "4e", 0.097, 0.6404, 0.8862], ["C", "4e", 0.2393, 0.0211, 0.38], ["C", "4e", 0.2821, 0.506, 0.7146], ["C", "4e", 0.301, 0.0911, 0.5069], ["C", "4e", 0.3819, 0.0338, 0.1766], ["C", "4e", 0.4009, 0.132, 0.4715], ["C", "4e", 0.4404, 0.1028, 0.3061], ["H", "4e", 0.0596, 0.5145, 0.3125], ["H", "4e", 0.0984, 0.1616, 0.08], ["H", "4e", 0.0917, 0.05, 0.4857], ["H", "4e", 0.2352, 0.5578, 0.6131], ["H", "4e", 0.4124, 0.0128, 0.0467], ["H", "4e", 0.4477, 0.1837, 0.5723], ["N", "4e", -0.0004, 0.6672, 0.919], ["N", "4e", 0.1388, 0.5172, 0.9184], ["S", "4e", 0.1677, 0.7192, 0.3193], ["Cl", "4e", 0.2538, 0.1254, 0.7159], ["Cl", "4e", 0.4349, 0.6566, 0.2381]], "relaxed_in": "r²SCAN+rVV10", "starting_structure": "a measured one from the Crystallography Open Database"}, "values": {"mean_charges_e": {"C": 0.21, "H": 0.17, "N": -1.33, "S": 0.22, "Cl": -0.24}, "charges_of_unlike_sites_e": {"C1": 0.49, "C2": -0.25, "C3": 1.03, "C4": 0.48, "C5": -0.02, "C6": 0.07, "C7": 0.02, "C8": 0.06, "C9": 0.04, "H1": 0.13, "H2": 0.08, "H3": 0.52, "H4": 0.08, "H5": 0.09, "H6": 0.11, "N1": -1.3, "N2": -1.37}, "mean_basin_volumes_Å3": {"C": 10.2, "H": 5.6, "N": 13.7, "S": 24.6, "Cl": 30.2}}, "ground_state": {"method": "r²SCAN+rVV10", "program": "our DFT code", "energy_above_hull_meV_per_atom": 315, "magnetic_order": "none"}, "notes_on_the_results": {"notes": ["The remaining notes are on the crystal's structure and ground state.", "Its volume ends 6% smaller than in the measured structure from which it began. The calculation leaves out thermal and zero-point expansion."]}, "run_times": {"this_property": ["Our DFT code, r²SCAN+rVV10 single point with Bader charges (80 atoms, 40 k-points): 53 s on 16 vCPUs (Intel Xeon)."]}}